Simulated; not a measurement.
{"material": "amorphous SiO₂/largely crystalline HfO₂ with an oxide layer of 75% Sc and 25% In", "family": "dipole layers between amorphous silica and largely crystalline hafnia", "design": {"dopant": "Sc", "codopant": "In", "share": 25}, "added_cations_1e14_per_cm2": {"In": 1.81, "Sc": 5.44}, "method": "Learned potentials made this structure. NEP89 quenched the two films, and PET-MAD relaxed them, and then, with every mass set to 25 u, melted the middle of the stack at 5000 K, held it at 3200 K for 4.5 ps, cooled it to 1400 K in 9 ps and then to 100 K, and relaxed it. r²SCAN at 500 eV (PAW, Γ point, dipole correction) then relaxed it for up to 12 steps, towards 0.12 eV/Å. Atoms tagged 0 stayed where the potentials put them, and those tagged 2 moved as one body. The undoped stacks' and crystalline oxides' values were calculated beforehand in the DFT code, with the same PAW files. A threshold shift is the vacuum step of a blank, which is the same stack with a layer of HfO₂, less this stack's.", "check_against_measurements": "This method missed its check: for six elements, differences between mean shifts were 0.32 V off, where 0.25 was allowed and predicting no change gives 0.44. That supports a large change's direction, and not its size. The other quantities are unchecked. No measured shift was compared for In. Measured with Sc alone, in other stacks: −0.05 V for a whole film of its oxide, with fixed charge taken out (Adachi et al., ECS Transactions 11(4), 157, 2007).", "limits": "There is no silicon channel, gate metal or fixed charge, and the layer was put at the interface by hand. The potentials have no explicit long-range electrostatics. PET-MAD's energies favour large dipoles more than r²SCAN's do, so it probably exaggerates differences between layers. The slab's free faces can set its gap. The melt's height is fixed by an assumed volume for each oxide, which the added thickness mostly repeats.", "note": "This is one small glass. Its step scatters from glass to glass by 0.6 to 1.2 V, depending on the layer, so only the mean of many is a prediction. A state's shares are as the DFT code divides it among the atoms, and another division would give other shares.", "zero_of_the_shifts": "The blank only adds HfO₂ to HfO₂, which should shift nothing, yet its vacuum step lies 0.26 ± 0.05 V from that of the stack with no layer, for an unknown cause. So the zero of these shifts is unsure by about that much, and those from the blank were mostly more negative than the measured ones. This layer's mean shift is negative from the blank and positive from the stack with no layer, so the calculation doesn't show which way it moves a threshold.", "threshold_shift_of_all_cells_V": {"mean": -0.006, "standard_error": 0.071, "cells": 124, "mean_from_the_stack_with_no_layer": 0.261}, "r2SCAN": {"vacuum_step_hafnia_less_silica_eV": -2.246, "slab_gap_eV": 4.146, "highest_filled_state_shares": {"Si": 0.03, "O": 0.96, "Hf": 0.0, "In": 0.01, "Sc": 0.01}, "lowest_empty_state_shares": {"Si": 0.0, "O": 0.39, "Hf": 0.59, "In": 0.01, "Sc": 0.01}, "threshold_shift_V": 0.841, "largest_force_left_eV_per_angstrom": 0.075, "dopants": {"In": {"effective_coordination_number": 4.33, "oxygen_bond_angstrom": 2.085, "share_of_its_oxygens_on_Si": 0.67, "share_of_its_oxygens_on_Hf": 0.11}, "Sc": {"effective_coordination_number": 4.7, "oxygen_bond_angstrom": 2.063, "share_of_its_oxygens_on_Si": 0.44, "share_of_its_oxygens_on_Hf": 0.52}}, "Si_O_Si_bridges": 40, "oxygens_on_one_Si": 16, "O_O_bonds": 0}, "structure_from_the_learned_potentials": {"cell_angstrom": [10.5, 10.5, 28.0], "elements": "Si O Si O O Si Si O Si O O O O Si O Si O O O O Si O Si O O Si Si Si O O O O Si O O Si O O O Si O O O Si O Si O O O O O O O Si Si O O O O O O O Si Si Si O Si O O Si O O O Hf O O O Hf Hf O Hf O O O O O O O O O O Hf O O O Hf O O O Hf O O O O O Hf O O O Hf O Hf O Hf Hf O Hf O O O O O Hf Hf O Hf Hf O O O Hf O Hf Hf O O Hf O O O Hf O Hf Hf O In Sc O O O O O O O O Sc Sc In Sc O O Sc O Sc", "tags": "00001100011011111111101000011110101011010100110101001100111000000000110012211121221212212221111111212211222122122122121112221111221221122122211111111111111111111111", "positions_angstrom": [[4.75, 7.036, 8.366], [2.42, 5.132, 5.62], [0.911, 1.338, 5.885], [9.968, 1.146, 5.116], [7.138, 2.337, 11.556], [7.215, 5.523, 9.05], [4.015, 5.354, 5.998], [6.361, 6.863, 8.576], [9.177, 10.267, 5.549], [10.023, 8.072, 9.224], [8.533, 10.481, 11.508], [8.077, 5.046, 7.719], [4.096, 3.507, 14.664], [3.682, 1.108, 10.279], [6.327, 4.356, 9.892], [4.568, 7.435, 14.564], [4.374, 5.995, 13.784], [9.064, 4.36, 11.968], [4.345, 0.888, 8.827], [2.05, 8.82, 9.242], [1.469, 4.749, 9.138], [4.184, 5.686, 7.607], [3.152, 8.597, 10.406], [8.884, 2.545, 7.831], [4.571, 6.675, 5.21], [6.017, 2.934, 5.973], [1.333, 4.062, 6.214], [7.151, 0.74, 11.155], [2.524, 7.832, 11.703], [0.1, 6.392, 11.412], [2.102, 1.513, 10.357], [9.097, 10.41, 7.189], [4.124, 2.044, 15.395], [2.568, 8.235, 5.229], [4.6, 2.341, 10.887], [8.727, 3.839, 6.858], [0.703, 10.045, 11.667], [6.925, 0.853, 9.528], [7.56, 3.459, 5.768], [9.603, 5.277, 10.757], [10.188, 4.301, 6.22], [6.032, 10.456, 11.995], [1.618, 2.688, 5.379], [0.97, 7.788, 8.582], [1.532, 6.295, 8.635], [0.634, 1.016, 10.879], [4.386, 8.223, 7.306], [0.097, 1.96, 12.096], [6.209, 0.022, 7.225], [10.066, 0.897, 9.639], [0.701, 8.116, 7.047], [10.209, 9.089, 5.029], [2.285, 4.739, 10.55], [5.181, 4.55, 14.019], [6.171, 10.5, 5.595], [0.667, 1.459, 7.485], [8.307, 6.046, 10.14], [5.566, 4.192, 12.485], [4.23, 7.528, 9.817], [5.818, 1.536, 5.134], [7.659, 10.104, 5.019], [1.819, 3.884, 7.735], [4.148, 8.184, 5.683], [5.887, 1.155, 8.335], [1.2, 8.951, 5.743], [4.926, 4.071, 5.58], [9.696, 1.158, 8.075], [5.078, 9.391, 5.094], [5.256, 1.158, 14.712], [5.903, 3.341, 11.156], [1.77, 10.483, 5.755], [5.759, 2.565, 7.544], [4.314, 0.911, 19.209], [4.386, 2.526, 22.557], [0.386, 9.529, 20.968], [6.85, 4.256, 19.397], [9.317, 8.406, 13.038], [5.458, 9.568, 18.83], [7.052, 7.776, 21.454], [1.571, 2.398, 17.332], [4.388, 6.024, 22.556], [3.243, 0.776, 22.978], [1.53, 9.665, 17.285], [5.685, 7.774, 22.926], [9.179, 7.228, 15.949], [0.388, 6.028, 20.968], [5.636, 9.528, 20.97], [3.974, 7.161, 16.032], [0.433, 4.276, 22.923], [8.162, 2.526, 21.165], [8.164, 6.026, 21.163], [2.909, 7.968, 17.472], [6.848, 7.853, 19.35], [4.015, 9.672, 17.375], [4.429, 2.145, 17.021], [8.088, 7.91, 17.714], [1.056, 4.662, 13.739], [9.653, 1.621, 17.464], [8.492, 4.276, 22.976], [0.405, 5.923, 18.797], [5.633, 2.527, 20.97], [3.244, 7.777, 22.978], [1.462, 4.311, 19.368], [1.642, 7.784, 19.24], [0.383, 2.525, 20.965], [9.638, 2.525, 22.553], [3.242, 4.276, 22.981], [9.677, 4.491, 18.018], [5.684, 4.275, 22.926], [9.64, 9.525, 22.556], [0.586, 10.132, 14.512], [9.637, 6.025, 22.553], [0.436, 0.777, 22.925], [7.827, 4.414, 16.491], [1.801, 4.276, 21.452], [2.914, 9.527, 21.166], [2.915, 0.87, 17.77], [5.636, 6.025, 20.969], [9.717, 1.864, 14.603], [6.733, 9.396, 17.242], [1.341, 0.756, 19.315], [8.494, 0.778, 22.98], [4.388, 9.526, 22.555], [7.051, 0.776, 21.455], [1.32, 6.404, 16.99], [0.302, 9.388, 18.867], [0.329, 6.093, 15.26], [7.068, 2.708, 17.2], [2.911, 2.527, 21.167], [2.915, 6.025, 21.166], [5.565, 2.68, 18.754], [5.684, 0.778, 22.927], [1.8, 0.775, 21.451], [5.615, 5.894, 18.895], [4.469, 4.374, 18.557], [8.163, 9.526, 21.172], [1.803, 7.776, 21.452], [6.875, 0.761, 19.165], [8.494, 7.773, 22.98], [0.435, 7.777, 22.924], [7.05, 4.276, 21.452], [9.625, 7.512, 18.944], [10.036, 3.456, 13.395], [0.261, 2.718, 18.728], [6.133, 7.898, 14.444], [9.689, 8.539, 11.079], [1.895, 5.895, 12.171], [9.183, 9.671, 17.773], [1.342, 7.181, 14.037], [3.913, 8.818, 13.947], [3.646, 10.07, 10.922], [7.836, 10.11, 14.519], [4.368, 7.595, 18.793], [10.398, 4.444, 9.589], [9.339, 4.588, 15.114], [8.111, 8.166, 14.477], [9.499, 0.159, 13.359], [1.902, 9.076, 13.352], [7.858, 0.729, 17.358], [2.704, 1.219, 15.484], [7.045, 6.072, 17.369], [5.782, 10.039, 13.86], [6.474, 4.64, 15.002], [0.602, 1.124, 15.854]]}, "structure_after_r2SCAN": {"cell_angstrom": [10.5, 10.5, 28.0], "elements": "Si O Si O O Si Si O Si O O O O Si O Si O O O O Si O Si O O Si Si Si O O O O Si O O Si O O O Si O O O Si O Si O O O O O O O Si Si O O O O O O O Si Si Si O Si O O Si O O O Hf O O O Hf Hf O Hf O O O O O O O O O O Hf O O O Hf O O O Hf O O O O O Hf O O O Hf O Hf O Hf Hf O Hf O O O O O Hf Hf O Hf Hf O O O Hf O Hf Hf O O Hf O O O Hf O Hf Hf O In Sc O O O O O O O O Sc Sc In Sc O O Sc O Sc", "tags": "00001100011011111111101000011110101011010100110101001100111000000000110012211121221212212221111111212211222122122122121112221111221221122122211111111111111111111111", "positions_angstrom": [[4.75, 7.036, 8.366], [2.42, 5.132, 5.62], [0.911, 1.338, 5.885], [9.968, 1.146, 5.116], [7.134, 2.334, 11.55], [7.221, 5.529, 9.031], [4.015, 5.354, 5.998], [6.361, 6.863, 8.576], [9.177, 10.267, 5.549], [10.004, 8.037, 9.182], [8.535, 10.49, 11.461], [8.077, 5.046, 7.719], [4.031, 3.579, 14.447], [3.684, 1.122, 10.266], [6.352, 4.331, 9.829], [4.572, 7.465, 14.419], [4.307, 6.058, 13.603], [9.063, 4.35, 11.901], [4.354, 0.87, 8.828], [2.032, 8.846, 9.229], [1.476, 4.758, 9.119], [4.184, 5.686, 7.607], [3.148, 8.62, 10.375], [8.884, 2.545, 7.831], [4.571, 6.675, 5.21], [6.017, 2.934, 5.973], [1.333, 4.062, 6.214], [7.155, 0.749, 11.113], [2.527, 7.844, 11.658], [0.108, 6.394, 11.389], [2.112, 1.55, 10.336], [9.097, 10.41, 7.189], [4.136, 2.124, 15.174], [2.568, 8.235, 5.229], [4.614, 2.347, 10.867], [8.727, 3.839, 6.858], [0.71, 10.061, 11.606], [6.953, 0.885, 9.498], [7.56, 3.459, 5.768], [9.607, 5.3, 10.715], [10.188, 4.301, 6.22], [6.038, 10.428, 11.912], [1.618, 2.688, 5.379], [0.97, 7.788, 8.582], [1.568, 6.311, 8.644], [0.652, 1.035, 10.842], [4.386, 8.223, 7.306], [0.11, 1.965, 12.064], [6.209, 0.022, 7.225], [10.068, 0.902, 9.631], [0.701, 8.116, 7.047], [10.209, 9.089, 5.029], [2.291, 4.723, 10.528], [5.138, 4.629, 13.867], [6.171, 10.5, 5.595], [0.667, 1.459, 7.485], [8.294, 6.066, 10.133], [5.596, 4.272, 12.366], [4.234, 7.553, 9.806], [5.818, 1.536, 5.134], [7.659, 10.104, 5.019], [1.819, 3.884, 7.735], [4.148, 8.184, 5.683], [5.887, 1.155, 8.335], [1.2, 8.951, 5.743], [4.926, 4.071, 5.58], [9.696, 1.158, 8.075], [5.078, 9.391, 5.094], [5.304, 1.281, 14.501], [5.925, 3.346, 11.095], [1.77, 10.483, 5.755], [5.759, 2.565, 7.544], [4.39, 1.012, 18.973], [4.46, 2.645, 22.305], [0.46, 9.649, 20.716], [6.922, 4.372, 19.129], [9.36, 8.437, 12.965], [5.528, 9.672, 18.589], [7.126, 7.895, 21.202], [1.616, 2.493, 17.093], [4.463, 6.144, 22.304], [3.317, 0.896, 22.727], [1.583, 9.776, 17.054], [5.759, 7.894, 22.674], [9.202, 7.275, 15.776], [0.462, 6.147, 20.716], [5.711, 9.648, 20.718], [4.087, 7.145, 15.92], [0.507, 4.395, 22.671], [8.236, 2.645, 20.913], [8.239, 6.146, 20.911], [2.971, 8.064, 17.258], [6.906, 7.969, 19.121], [4.076, 9.762, 17.141], [4.467, 2.252, 16.789], [8.152, 8.005, 17.505], [1.062, 4.679, 13.668], [9.699, 1.684, 17.364], [8.567, 4.395, 22.724], [0.459, 6.035, 18.573], [5.708, 2.646, 20.718], [3.319, 7.896, 22.726], [1.537, 4.438, 19.126], [1.704, 7.919, 19.004], [0.457, 2.644, 20.714], [9.712, 2.644, 22.301], [3.316, 4.396, 22.729], [9.744, 4.615, 17.78], [5.758, 4.394, 22.674], [9.715, 9.644, 22.305], [0.586, 10.172, 14.403], [9.711, 6.144, 22.302], [0.51, 0.896, 22.673], [7.817, 4.519, 16.313], [1.875, 4.396, 21.2], [2.989, 9.646, 20.914], [2.986, 0.962, 17.544], [5.711, 6.145, 20.717], [9.68, 1.888, 14.548], [6.78, 9.468, 17.003], [1.436, 0.865, 19.08], [8.569, 0.897, 22.729], [4.462, 9.646, 22.303], [7.125, 0.895, 21.203], [1.385, 6.513, 16.798], [0.351, 9.505, 18.618], [0.347, 6.128, 15.12], [7.12, 2.769, 16.96], [2.986, 2.646, 20.916], [2.989, 6.144, 20.914], [5.637, 2.771, 18.5], [5.759, 0.897, 22.676], [1.875, 0.895, 21.199], [5.642, 6.002, 18.645], [4.533, 4.461, 18.321], [8.237, 9.646, 20.92], [1.877, 7.895, 21.2], [6.951, 0.849, 18.902], [8.568, 7.893, 22.728], [0.509, 7.897, 22.672], [7.124, 4.395, 21.2], [9.69, 7.642, 18.73], [10.037, 3.48, 13.328], [0.339, 2.837, 18.503], [6.131, 7.904, 14.24], [9.678, 8.577, 11.008], [1.931, 5.904, 12.119], [9.262, 9.748, 17.456], [1.368, 7.226, 13.952], [3.901, 8.877, 13.905], [3.621, 10.091, 10.924], [7.83, 10.136, 14.438], [4.411, 7.711, 18.598], [10.399, 4.474, 9.546], [9.283, 4.656, 14.939], [8.097, 8.179, 14.323], [9.498, 0.205, 13.285], [1.907, 9.124, 13.253], [7.916, 0.797, 17.046], [2.748, 1.257, 15.274], [7.071, 6.204, 17.153], [5.777, 10.073, 13.78], [6.395, 4.736, 14.885], [0.631, 1.141, 15.73]]}, "run_times": ["melt and quench of 2 cells with the learned potential PET-MAD, 64 runs (164 atoms): 2,433 to 5,319 s each on 4 vCPUs (AMD EPYC, Intel Xeon).", "r²SCAN relaxation, 126 runs (164 atoms): 102 to 1,076 s each on 16 vCPUs (AMD EPYC, Intel Xeon).", "HSE06 single point, 4 runs (164 atoms): 652 to 1,494 s each on 16 vCPUs (AMD EPYC, Intel Xeon)."]}